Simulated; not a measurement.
{"formula": "Cr4OF11", "space_group": "P2", "property": "band gap", "method": {"name": "HSE06, without phonons or spin–orbit coupling", "program": "dft", "known_error": "In our tests on 44 magnetic insulators of 3d metals, HSE06 missed the measured gap, mostly an edge of absorption, by 0.7 eV on average, and was usually too wide."}, "notes": ["Whether the gap is direct is left open, since the calculated cell is nearly 2 copies of a smaller one, whose bands it folds together.", "Excitations within a partly filled d shell can absorb light far below this gap.", "The remaining notes are on the crystal's structure and ground state.", "r²SCAN+U can choose the wrong magnetic order, or give one to a crystal that really has none."], "caution": "The crystal's structure or ground state is in some doubt; see the notes after the results.", "values": {"band_gap_eV": 2.58, "gap_type": null, "least_direct_gap_eV": null, "sizes_of_the_largest_moments_within_atomic_spheres_μB": {"Cr": 2.43, "O": 0.5}}, "structure": {"cell": {"a": 5.251, "b": 4.929, "c": 7.094, "beta": 95.22}, "sites": [["Cr", "2e", 0.0004, 0, 0.2375], ["Cr", "2e", 0.4992, 0.4951, 0.7498], ["O", "1a", 0, 0.126, 0], ["F", "1b", 0, 0.8792, 0.5], ["F", "1c", 0.5, 0.3557, 0], ["F", "1d", 0.5, 0.6328, 0.5], ["F", "2e", 0.1838, 0.6791, 0.1838], ["F", "2e", 0.1845, 0.3106, 0.6853], ["F", "2e", 0.315, 0.1803, 0.3164], ["F", "2e", 0.3152, 0.8107, 0.8175]], "relaxed_in": "r²SCAN+U (U = 1 eV on Cr)", "starting_structure": "a calculated one from the Alexandria database"}, "ground_state": {"method": "r²SCAN+U", "program": "dft", "energy_above_hull_meV_per_atom": 30, "band_gap_eV": 0.91, "magnetic_order": "ferromagnetic", "kind_of_order_is_decided_in_this_method": false}, "notes_on_the_results": {"notes": ["The remaining notes are on the crystal's structure and ground state.", "The magnetic order is undecided, since the lowest states are too close to rank with confidence."]}, "run_times": {"this_property": ["HSE06 single point with band energies (16 atoms, 48 k-points, bands at 5 k-points, spin-polarised): 55 s on 16 vCPUs (AMD EPYC)."]}}